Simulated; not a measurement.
{"formula": "Mg2TeS", "space_group": "I-42d", "property": "relaxed structure and formation energy", "method": {"name": "r²SCAN+rVV10", "program": "dft", "known_error": "On compounds with a large volume per atom in our tests, it missed measured formation enthalpies by 0.06 eV per atom and volumes by 1.7% on average. Its competing phases and elements may have used any of our builds. Put on one zero, their energies agreed within 0.13 meV per atom in nine of ten, but about one magnetic run in fifty ended in another state."}, "notes": ["A learned potential took the relaxation's first steps, and DFT finished it. No distortion of lower symmetry was looked for, except any that an order of spins or orbitals brings, so the crystal may be unstable against one.", "The values with spin–orbit coupling rest on a further run, with no atom moved. All the others leave it out.", "The hull is built from a list of measured and predicted phases of these elements, in the same method. Most of those were relaxed by a learned potential and then loosely by DFT, which in a few left the potential's cell as it was.", "The formation energy is relative to hcp Mg, trigonal Te and orthorhombic S₈.", "The gap in r²SCAN+rVV10 is typically 20 to 30% too narrow, by our tests.", "With spin–orbit coupling a gap in r²SCAN+rVV10 is usually too narrow, so it needn't be nearer the real one than the gap without."], "caution": "Some of these results are doubtful; see the notes after them.", "structure": {"cell": {"a": 6.052, "c": 11.97}, "sites": [["Mg", "8d", 0.2935, 0.25, 0.125], ["Te", "4a", 0, 0, 0], ["S", "4b", 0, 0, 0.5]], "relaxed_in": "r²SCAN+rVV10", "before_relaxation": {"source": "a calculated one from the Alexandria database", "space_group": "I-42d", "cell": {"a": 6.113, "c": 12.073}, "sites": [["Mg", "8d", 0.2939, 0.25, 0.125], ["Te", "4a", 0, 0, 0], ["S", "4b", 0, 0, 0.5]]}}, "values": {"formation_energy_eV_per_atom": -1.309, "energy_above_hull_meV_per_atom": 55, "cohesive_energy_eV_per_atom": 3.61, "band_gap_eV": 3.11, "gap_is_direct": true, "least_direct_gap_eV": 3.11, "density_g_per_cm3": 3.16, "volume_Å3_per_atom": 27.4, "magnetic_order": "none", "formation_energy_with_spin_orbit_eV_per_atom": -1.304, "band_gap_with_spin_orbit_eV": 3.0, "least_direct_gap_with_spin_orbit_eV": 3.0, "dimensions_of_bonding": 3, "is_polar": false, "nearest_neighbours_Å": {"Mg–S": 2.47, "Mg–Te": 2.77}, "neighbours": {"Mg": "2 S at 2.47 Å (119° apart) and 2 Te at 2.77 Å [MgS₂Te₂ tetrahedron, angles 100 to 119°]", "Te": "4 Mg at 2.77 Å", "S": "4 Mg at 2.47 Å"}, "shortest_distances_of_other_pairs_Å": {"Mg–Mg": 3.92}, "lowest_mixture_of_other_formulas": [{"formula": "MgS", "space_group": "Fm-3m", "share_of_atoms": 0.5, "formation_energy_eV_per_atom": -1.699, "structure_is_from": "the Materials Project"}, {"formula": "MgTe", "space_group": "P6_3mc", "share_of_atoms": 0.5, "formation_energy_eV_per_atom": -1.029, "structure_is_from": "the Materials Project"}], "energy_above_that_mixture_meV_per_atom": 55}, "notes_on_the_results": {"notes": ["Through its 2 Te and 2 S, Mg shares corners with 12 Mg (Mg–S/Te–Mg 105 to 115°).", "Learned potentials relaxed some other structures of this formula and put them higher, and DFT didn't calculate them, so one may still be lower. The nearest is in space group R3m, and is estimated to lie about 40 meV per atom higher.", "The relaxed crystal is itself among the listed phases, one from Alexandria.", "No moments survive from a start with parallel spins.", "The band gap is direct, at Γ."]}, "run_times": {"relaxation_and_ground_state": ["The learned potential PET-MAD, first guess at the structure, which DFT may not use (8 atoms): 18 s on 4 vCPUs (AMD EPYC).", "r²SCAN+rVV10 single point, 3 runs (8 atoms): from 4 s (32 k-points) to 17 s (75 k-points, spin-polarised) on 4 vCPUs, summing to 29 s.", "r²SCAN+rVV10 relaxation (8 atoms, 75 k-points, 4 steps): 10 s on 4 vCPUs (Intel Xeon 6975P-C).", "r²SCAN+rVV10 single point with band energies, 2 runs (8 atoms, 75 k-points): 14 s (bands at 10 k-points) and 25 s (bands at 49 k-points) on 4 vCPUs (Intel Xeon Platinum 8259CL).", "r²SCAN+rVV10+SOC single point with band energies, 2 runs (8 atoms, 32 k-points): 11 s (with a search for the band edges over many further k-points) and 44 s (bands at 8 k-points) on 4 vCPUs (AMD EPYC).", "Together these used 10 vCPU-minutes."]}}